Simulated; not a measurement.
{"formula": "AcCo4O8", "space_group": "C2/m", "property": "refractive index and optical absorption", "method": {"name": "r²SCAN+U by independent particles, moved to HSE06's gap, without excitons, local fields, phonons or spin–orbit coupling", "program": "dft", "known_error": "We have no test on magnets, and in our tests on 54 other crystals with direct gaps over 1.2 eV, it missed the refractive index measured below the gap by 3% on average."}, "notes": ["In a magnet one shift for all transitions is crude, and those within an ion's own shell, which colour many such crystals, are missing.", "The onsets share the error of HSE06's gap. In our tests on 44 magnetic insulators of 3d metals, HSE06 missed the measured gap, mostly an edge of absorption, by 0.7 eV on average, and was usually too wide.", "The remaining notes are on the crystal's structure and ground state.", "In our tests on oxides, the gap in r²SCAN with a U missed measured ones by 0.5 eV on average, and was about as often too wide as too narrow.", "r²SCAN+U can choose the wrong magnetic order, or give one to a crystal that really has none.", "With a U, an order of the d orbitals can distort a crystal far more than it really does."], "caution": "The crystal's structure or ground state is in some doubt; see the notes after the results.", "values": {"refractive_index_at_long_wavelengths": 2.29, "electronic_permittivity": 5.24, "refractive_index_at_589_nm": 2.46, "refractive_index_at_589_nm_by_polarisation": {"nearly perpendicular to the ab plane": 2.22, "along b": 2.49, "at 6° from a": 2.66}, "birefringence_at_long_wavelengths": 0.296, "birefringence_at_589_nm": 0.434, "abbe_number": null, "onset_of_direct_absorption_at_1_per_μm_eV": 2.6, "onset_above_band_gap_eV": 0.32, "onset_of_direct_absorption_at_10_per_μm_eV": 2.72, "direct_absorption_at_589_nm_per_μm": 0, "efficiency_of_an_ideal_solar_cell_0.5_μm_thick_by_direct_absorption_percent": 9.4}, "structure": {"cell": {"a": 9.729, "b": 5.634, "c": 6.759, "beta": 119.94}, "sites": [["Co", "2a", 0, 0, 0], ["Co", "2b", 0, 0.5, 0], ["Co", "4e", 0.25, 0.25, 0], ["Ac", "2c", 0, 0, 0.5], ["O", "4i", 0.2208, 0, 0.1645], ["O", "4i", 0.2747, 0, 0.8298], ["O", "8j", 0.0233, 0.2478, 0.8299]], "relaxed_in": "r²SCAN+U (U = 2.3 eV on Co)", "starting_structure": "a guess, made by putting other elements into another crystal's structure, and relaxing or resizing it with learned potentials"}, "ground_state": {"method": "r²SCAN+U", "program": "dft", "energy_above_hull_meV_per_atom": 36, "magnetic_order": "antiferromagnetic", "kind_of_order_is_decided_in_this_method": false}, "notes_on_the_results": {"notes": ["Every transition is moved up by 1.13 eV, which makes the least direct gap 2.54 eV, as in HSE06. The band gap in HSE06 is 2.29 eV, and without phonons nothing is absorbed between the two.", "The transition across r²SCAN+U's least direct gap is weak: its Kane energy 2|p|²/m is 0.04 eV, as a mean over polarisations. The first transition at that point whose mean Kane energy is 1 eV or more lies 2.69 eV higher.", "Some polarisation reaches 1 per μm at 2.55 eV, and at 2.68 eV all of them do, a spread of 0.13 eV. The first polarisation lies at 8° from a and the last along b, 90° apart.", "Up to 10 eV, the mean ε₂, smoothed by 0.1 eV, has peaks of 6.4 at 5.5 eV and 5.0 at 7.4 eV.", "The mean index rises by 0.2659 from 656 to 486 nm, for an Abbe number of 5.5, which doesn't count, since the crystal absorbs at or near those wavelengths.", "Sunlight (AM1.5G) offers 9.2 mA/cm² above the band gap of 2.29 eV, of which a film 500 nm thick on a mirror, with no reflection at its front, absorbs 5.2 by direct transitions. With only the radiative loss of a perfect absorber with that gap, a film's efficiency would be 9.4%.", "The remaining notes are on the crystal's structure and ground state.", "The crystal's relaxation began in space group R-3m with 13 atoms in the primitive cell, and didn't keep that symmetry.", "One compound that might be among its lowest competing phases, Ac₄Co₆O₁₉ (structure by analogy, space group I23, with 29 atoms in its primitive cell), went uncalculated, so the energy above the hull may be too low.", "The magnetic order is undecided, since the lowest states are too close to rank with confidence."]}, "run_times": {"this_property": ["HSE06 single point with band energies (26 atoms, 15 k-points, bands at 2 k-points, spin-polarised): 2.7 min on 32 vCPUs (Intel Xeon).", "r²SCAN+U single point with independent-particle optics, 2 runs (26 atoms, 144 k-points, spin-polarised): 6.5 min (1 k-point for the optics, 97 empty bands) and 44 min (136 empty bands, k·p interpolation between the k-points) on 16 vCPUs.", "Together these used 15 vCPU-hours."]}}